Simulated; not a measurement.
{"formula": "PbS", "space_group": "Fm-3m", "property": "a dopant's or impurity's charge states, levels and formation energy", "of": {"defect": "B on S's site"}, "series": ["Guests on S's site in PbS (Fm-3m)", "B on S's site in different crystals"], "results": {"r²SCAN+rVV10": {"method": {"name": "r²SCAN+rVV10 supercell at one k-point, searched from several starting structures in PBEsol, corrected for its size, and set against HSE06's band edges, with the energies of the states that are stable or nearly so from a larger supercell of 128 atoms at four k-points", "program": "VASP 6.6.1 for the supercells and the alignment of the band edges, and our DFT code for the host's permittivities, gap in HSE06 and competing phases, with our own scripts for the search, the relaxations and the size correction", "known_error": "As it's run here, against 16 measured levels of s and p elements on a site (12 in Si or Ge), this method was 0.09 eV off on average, or 7% of the gap (34% at worst), where guessing mid-gap is 31% off. That passed our mark. It gave no value for 2 more. For impurities of all sorts it missed our pass mark in Ge, since it lacked over a fifth of the levels and it often mistook the change from one guest to another: 29 levels were 24% of the gap off on average, and mostly too high. The tests of the method as it's run here weren't blind: the calculation, and our rules for which values count, were refined after results on those cases had been seen, though nothing was fitted to them. Formation energies were checked only for 8 interstitial 3d metals in Si, and were 0.43 eV (16%) from measured ones on average, and mostly too low.", "formation_energies": "They are VASP's, all raised by 0.02 eV, which is our DFT code's difference from it on single points at a charge of +3, each with its own elements. That is because VASP's PAW files here are lighter."}, "values": {"host_band_gap_in_HSE06_eV": 0.8, "stable_charges": [3, -3], "further_charges_may_be_stable": true, "transition_levels": [{"charges": "+3/-3", "above_valence_band_eV": 0.46, "below_conduction_band_eV": 0.34}], "formation_energy_with_fermi_level_at_valence_band_top_eV": {"+3": 2.26, "+2": 2.91, "+1": 3.46, "-1": 4.48, "-2": 4.72, "-3": 5.02}, "formation_energy_with_fermi_level_in_mid_gap_eV": null, "growth_for_these_energies": {"favours_the_defect": "most", "chemical_potentials_from_elements_at_0_K_eV": {"B": -0.15, "S": -1.34}, "in_equilibrium_with": ["elemental Pb", "solid B₆S from our own calculations"]}}, "bader_charges": {"method": "Bader's partition of r²SCAN+rVV10's density in our DFT code, on VASP's structures and spins, in units of e. They are usually much smaller than formal charges.", "by_the_cell's_charge": {"+3": {"guest": 1.14, "atom_that_it_replaces": -1.06, "nearest_neighbours": [{"element": "S", "count": 2, "mean_charge": -1.18, "in_the_perfect_crystal": -1.06}]}, "−3": {"guest": -1.08, "atom_that_it_replaces": -1.06, "nearest_neighbours": [{"element": "Pb", "count": 6, "mean_charge": 0.8, "in_the_perfect_crystal": 1.06}]}}}, "second_code": {"method": "Our DFT code repeated the stable states in r²SCAN+rVV10 as single points on VASP's structures and spins, with its own PAW files and its own energies of the elements. It then searched each for a lower electronic state, with the spin free and the atoms held. The structures, the band edges, any change in a larger supercell and any hydrogen-like estimate are taken from the first calculation, so those aren't checked.", "levels_above_valence_band": {"(+3/−3)": {"VASP_eV": 0.46, "dft_eV": 0.46, "difference_as_percent_of_the_gap": -0.6}}, "search_by_charge": {"+3": "It found no state more than 0.05 eV lower.", "−3": "It found no state more than 0.05 eV lower."}}}, "HSE06": {"method": {"name": "HSE06 supercell at one k-point, with the atoms relaxed from where r²SCAN+rVV10 left them after a search in PBEsol, and corrected for its size, with r²SCAN+rVV10's changes of energy in a larger supercell of 128 atoms at four k-points", "program": "Our DFT code, after the semilocal runs in VASP 6.6.1, with our own scripts for the search, the relaxations and the size correction", "known_error": "As it's run here, against 18 measured levels of s and p elements on a site (13 in Si or Ge), this method was 0.08 eV off on average, or 9% of the gap (36% at worst), and mostly too high, where guessing mid-gap is 32% off. That passed our mark. For impurities of all sorts it missed our pass mark in Ge, since it lacked over a fifth of the levels and it often mistook the change from one guest to another: 30 levels were 24% of the gap off on average, and mostly too high. The tests of the method as it's run here weren't blind: the calculation, and our rules for which values count, were refined after results on those cases had been seen, though nothing was fitted to them."}, "values": {"host_band_gap_eV": 0.8, "stable_charges": [3, -3], "further_charges_may_be_stable": true, "transition_levels": [{"charges": "+3/-3", "above_valence_band_eV": 0.51, "below_conduction_band_eV": 0.29}]}}, "DD-RSH-CAM": {"method": {"name": "DD-RSH-CAM supercell at one k-point, with the atoms relaxed from where r²SCAN+rVV10 left them after a search in PBEsol, and corrected for its size, with r²SCAN+rVV10's changes of energy in a larger supercell of 128 atoms at four k-points", "program": "Our DFT code, after the semilocal runs in VASP 6.6.1, with our own scripts for the search, the relaxations and the size correction", "known_error": "As it's run here, against 16 measured levels of s and p elements on a site (13 in Si or Ge), this method was 0.10 eV off on average, or 10% of the gap (42% at worst), and mostly too high, where guessing mid-gap is 31% off. That passed our mark. It gave no value for 2 more. For impurities of all sorts it missed our pass mark in Ge, since it lacked over a fifth of the levels and it often mistook the change from one guest to another: 30 levels were 23% of the gap off on average, and mostly too high. The tests of the method as it's run here weren't blind: the calculation, and our rules for which values count, were refined after results on those cases had been seen, though nothing was fitted to them."}, "values": {"host_band_gap_eV": 0.59, "stable_charges": [3, -3], "further_charges_may_be_stable": true, "transition_levels": [{"charges": "+3/-3", "above_valence_band_eV": 0.4, "below_conduction_band_eV": 0.19}]}}}, "explaining_quantities": {"about": "These are for the first supercell, and the charges that came out stable, except those whose energy is only an estimate. Each functional relaxes from the last one's structure, and stops once it's predicted to gain under 8 meV more (16 in r²SCAN, after its first step), so distances may be a few hundredths of an Å off its own minimum, or still the last one's. One k-point can split bonds that should be equal, by as much as 6% for a soft centre in a narrow gap, and so a splitting of that size doesn't show a real distortion. A guest's move off its site may be false too. Orbitals are Kohn–Sham ones at the supercell's one k-point, which misses the band edges, and count from that functional's own valence-band top with no correction for the cell's charge, so they aren't transition levels. The nearest atoms needn't all be bonded.", "host_band_edges_on_r²SCAN+rVV10's_structure_with_the_mean_potentials_aligned": {"r²SCAN+rVV10": {"valence_band_top_eV": 0.0, "conduction_band_bottom_eV": 0.6}, "HSE06": {"valence_band_top_eV": -0.15, "conduction_band_bottom_eV": 0.66}}, "host_static_permittivity_in_r²SCAN_principal_values": [217.1, 217.1, 217.1], "r²SCAN+rVV10": {"moments_and_shares": "within VASP's atomic spheres", "nearest_atoms_of_the_replaced_atom_Å": {"Pb": [2.97, 2.97, 2.97, 2.97, 2.97, 2.97]}, "by_charge": {"+3": {"nearest_atoms_Å": {"S": [1.79, 1.79], "Pb": [2.38, 3.2, 3.67, 3.69]}, "guest_off_its_site_Å": 2.99, "largest_move_of_a_host_atom_Å": 1.08, "the_cell's_moment_μB": 0, "highest_filled_orbital": {"eV": -0.19, "percent_on_the_guest": 11}, "lowest_empty_orbital": {"eV": 0.72, "percent_on_the_guest": 8}}, "-3": {"no_atom_moved_in_this_functional": true, "nearest_atoms_Å": {"Pb": [2.62, 2.62, 2.63, 2.63, 2.63, 2.63]}, "guest_off_its_site_Å": 0.0, "largest_move_of_a_host_atom_Å": 0.35, "the_cell's_moment_μB": 0, "highest_filled_orbital": {"eV": 0.12}, "lowest_empty_orbital": {"eV": 0.93, "percent_on_the_guest": 0}}}}, "HSE06": {"moments_and_shares": "Hirshfeld's and Voronoi's, in our DFT code", "nearest_atoms_of_the_replaced_atom_Å": {"Pb": [2.97, 2.97, 2.97, 2.97, 2.97, 2.97]}, "by_charge": {"+3": {"nearest_atoms_Å": {"S": [1.79, 1.79, 3.72], "Pb": [2.36, 3.22, 3.83]}, "guest_off_its_site_Å": 3.06, "largest_move_of_a_host_atom_Å": 1.19, "the_cell's_moment_μB": 0, "highest_filled_orbital": {"eV": -0.22, "percent_on_the_guest": 13}, "lowest_empty_orbital": {"eV": 1.01, "percent_on_the_guest": 7}}, "-3": {"nearest_atoms_Å": {"Pb": [2.61, 2.61, 2.61, 2.61, 2.61, 2.62]}, "guest_off_its_site_Å": 0.0, "largest_move_of_a_host_atom_Å": 0.36, "the_cell's_moment_μB": 0, "highest_filled_orbital": {"eV": 0.06, "percent_on_the_guest": 16}, "lowest_empty_orbital": {"eV": 1.14, "percent_on_the_guest": 1}}}}, "DD-RSH-CAM": {"moments_and_shares": "Hirshfeld's and Voronoi's, in our DFT code", "nearest_atoms_of_the_replaced_atom_Å": {"Pb": [2.97, 2.97, 2.97, 2.97, 2.97, 2.97]}, "by_charge": {"+3": {"nearest_atoms_Å": {"S": [1.78, 1.79], "Pb": [2.37, 3.17, 3.73, 3.74]}, "guest_off_its_site_Å": 3.02, "largest_move_of_a_host_atom_Å": 1.11, "the_cell's_moment_μB": 0, "highest_filled_orbital": {"eV": -0.29, "percent_on_the_guest": 13}, "lowest_empty_orbital": {"eV": 0.87, "percent_on_the_guest": 7}}, "-3": {"no_atom_moved_in_this_functional": true, "nearest_atoms_Å": {"Pb": [2.62, 2.62, 2.63, 2.63, 2.63, 2.63]}, "guest_off_its_site_Å": 0.0, "largest_move_of_a_host_atom_Å": 0.35, "the_cell's_moment_μB": 0, "highest_filled_orbital": {"eV": 0.01, "percent_on_the_guest": 16}, "lowest_empty_orbital": {"eV": 0.96, "percent_on_the_guest": 1}}}}}, "structure": {"host": {"relaxed_in": "r²SCAN+rVV10", "relaxed_by": "our DFT code", "cell": {"a": 5.942}, "sites": [["Pb", "4a", 0, 0, 0], ["S", "4b", 0.5, 0.5, 0.5]], "starting_structure": "a measured one from the Crystallography Open Database"}, "defect_in_r²SCAN+rVV10": {"supercell_vectors_Å": [[8.913, 0.0, -8.913], [0.0, 8.913, -8.913], [8.913, 8.913, 0.0]], "the_16_nearest_atoms_from_the_guest_by_charge_Å": {"+3": [["S", 0.22, -1.63, 0.7], ["S", 0.2, 0.59, -1.68], ["Pb", 0.87, 1.51, 1.61], ["Pb", 0.32, -2.31, -2.18], ["Pb", -2.9, 0.85, -2.08], ["Pb", -2.84, -2.16, 0.97], ["S", 3.66, 0.88, 0.86], ["Pb", 3.34, 0.85, -2.01], ["S", -2.75, -2.13, -2.04], ["Pb", 3.38, -2.07, 0.96], ["S", 0.17, 4.08, 0.93], ["S", 0.14, 0.9, 4.16], ["S", 3.2, -2.12, -2.03], ["Pb", 0.3, 3.86, -1.99], ["Pb", 0.3, -2.11, 4.03], ["Pb", -2.65, 3.9, 1.0]], "-3": [["Pb", -0.01, 2.62, -0.01], ["Pb", 2.62, -0.01, -0.02], ["Pb", 0.0, -2.63, 0.0], ["Pb", -0.02, 0.0, 2.63], ["Pb", -2.63, 0.0, 0.01], ["Pb", 0.01, 0.0, -2.63], ["S", -2.97, 0.0, -2.97], ["S", 2.98, -0.01, 2.97], ["S", -2.99, -2.99, 0.03], ["S", 0.03, -2.99, -2.99], ["S", -0.03, 2.99, 2.99], ["S", 3.0, 2.99, -0.03], ["S", -2.99, 3.0, 0.03], ["S", 0.03, 3.0, -3.0], ["S", -0.02, -3.0, 3.0], ["S", 3.0, -3.0, -0.03]]}}}, "notes": {"on all the methods": ["Charges from +3 to −3 were calculated, in a supercell of 54 atoms whose images lie 12.6 Å apart. There, at one mean-value k-point, away from Γ, VASP relaxed 105 defect structures with PBEsol, and then, with r²SCAN+rVV10, the best at each charge that the defect held. A relaxation stops, often at its first step in the second functional, once it is predicted to gain under 4 meV more in the first or 8 meV in the second (16 after its first step), and that gain is counted. One that runs out of steps may have up to 50 meV left. The size correction (after Kumagai and Oba) uses a static permittivity of over 200. Of the structures in PBEsol, 60 began from random distortions, at charges of +3, +2, +1, 0, −1, −2 and −3. Where PBEsol left other forms near the best there, the lowest few were relaxed in r²SCAN+rVV10 too. Last, ten in PBEsol began from the best structure of a nearby charge. That stage, with its finds carried to nearby charges, lowered the first supercell's own state by 0.82 eV at +3, 0.86 eV at +2 and 0.58 eV at +1. Since the first supercell's size can decide between close structures, two more of them, at a charge of +3, were relaxed in r²SCAN+rVV10 in a larger one too. No clearly lower state came of that.", "At a charge of +3 it has moved so far that it is really an interstitial beside a vacancy.", "At a charge of +1 and 0 the larger supercell changed the energy by far more than is usual, so the two cells may have relaxed to different structures, and the energies and levels there are less sure.", "Only the nearest neighbours are listed, so longer bonds may be left out.", "Every value leaves out spin–orbit coupling, which in r²SCAN+rVV10 narrows the host's gap by 0.48 eV (82%).", "The host was relaxed with its symmetry kept. On a coarser k-mesh that both codes took, VASP's gap with the supercell's PAW files differs from our DFT code's in HSE06 by +0.011 eV (+1.4%), and in DD-RSH-CAM by +0.051 eV (+8.7%). The conduction-band bottom is set by our DFT code's gap, so depths below it from VASP's cells would change by as much against VASP's own.", "DD-RSH-CAM's share of exact exchange comes from the electronic permittivity in r²SCAN, and wasn't made self-consistent. Fitted to the screening in the random-phase approximation on r²SCAN's bands, its inverse range is 1.22 Å⁻¹.", "Spin–orbit coupling closes the host's gap in r²SCAN, or nearly does, and may invert its bands, so that gap's change may understate how far the edges move.", "The search can still miss a lower structure. In 91 settled defects of a random sample, twelve further random starting structures at each charge that they held lowered the least energy at some Fermi level by over 0.1 eV in 11, in r²SCAN's first supercell. The median of those falls was 0.4 eV (17% of the gap), and the largest 1.9 eV. Counting unstable charges too, 27 of 424 states fell by over 0.1 eV. This record's values include no such further random structures.", "To scale any error here, 0.1 eV is 12% of this crystal's gap in HSE06. The tests and other runs of ours that the methods' notes cite mostly used earlier builds of the programs."], "on r²SCAN+rVV10": ["Aligned by the mean electrostatic potential, HSE06's valence-band top lies 0.15 eV below r²SCAN+rVV10's, and its conduction-band bottom 0.06 eV above r²SCAN+rVV10's, whose gap is 0.60 eV with the supercell's settings. Unless it is said below, a deep level stays put while those edges move, so its depth changes by that edge's shift.", "With r²SCAN+rVV10, VASP also relaxed the states that are stable or nearly so in a larger supercell, of 128 atoms whose images lie 16.8 Å apart, and corrected them likewise. That changed their energies by +0.26 eV at +3, +0.35 eV at +2, +0.51 eV at +1, +0.49 eV at 0, +0.11 eV at −1, +0.01 eV at −2 and −0.12 eV at −3. In that cell they and the perfect crystal were last relaxed with four k-points in place of one, which by itself changed their energies by up to 0.15 eV. The results include those changes, while the structures and the relaxation that follows a capture are the first cell's. Any other charge takes the change of the nearest one that was repeated. Counting from the valence-band top, the first cell alone gave (+3/+1) at 0.48 eV; (+1/−3) at 0.55 eV. A still larger cell might move the formation energy by up to as much again, either way.", "The level (+3/−3) takes more than one electron at once (negative U), and there the charge +2 lies 0.19 eV higher, +1 lies 0.28 eV higher, 0 lies 0.62 eV higher by a hydrogen-like estimate, −1 lies 0.38 eV higher and −2 lies 0.16 eV higher.", "At a charge of −3, it has 6 Pb at 2.63 Å, where S had 6 Pb at 2.97 Å. At a charge of +3, it has 2 S at 1.79 Å and 1 Pb at 2.38 Å, where S had 6 Pb at 2.97 Å (of which 5 Pb are now 3.67 to 5.68 Å away), and lies 3.0 Å off the site, and one Pb atom has moved 1.1 Å away from the defect's site.", "At a charge of −2 the defect can capture an electron from the conduction-band bottom, which frees 0.50 eV. The atoms then move, by 2.3 amu^½ Å in mass-weighted distance, and give 0.18 eV to phonons, so the emission peaks at 0.33 eV. Of that relaxation, 0.08 eV is the correction for the cell's size, mostly for the ions' polarisation beyond it. The motion and its forces are only those within the cell. By the forces that set off that motion, the phonons' mean energy is 16 meV, and so the Huang–Rhys factor is 11. That makes the band 0.13 eV wide at half its height in the cold, and 0.23 eV at 300 K. The two states' parabolas cross 0.15 eV up, which is the classical barrier to capture without light. Any error in HSE06's gap passes into these energies. This capture is at the level (−2/−3), 0.30 eV above the valence-band top and 0.50 eV below the conduction-band bottom. That isn't among the levels above, since the state at a charge of −2 misses being stable by 0.16 eV where it comes nearest. In that state, with one unpaired electron, it has 6 Pb at 2.65 Å, where S had 6 Pb at 2.97 Å. Stiff modes rule the phonons' mean energy, so the Huang–Rhys factor is a lower bound. In our tests of an earlier version of this method in GaN, emission peaks were 0.15 to 0.9 eV too low, or 4 to 26% of its gap.", "The search stops at a charge of +3, though the defect may have more electrons to lose. So a level may be missing, and the formation energy too high where the Fermi level is low.", "These numbers aren't settled, and are only for information. In mid-gap the formation energy came out at 3.46 eV.", "The chemical potentials rest on energies at 0 K in r²SCAN+rVV10, by our DFT code, of the elements, the host and any competing phases, each relaxed within its symmetry and searched for lower magnetic states in small cells. Those phases were picked from lists of known and predicted crystals by earlier calculations and learned potentials' estimates, so one may have been missed. Unmeasured cells that seem to be only the host with a little of the guest weren't counted.", "The potentials depend on a compound of which our lists have no measured structure. If it isn't really so stable, the defect would usually cost less."], "on HSE06": ["Our DFT code then relaxed the perfect cell and eight of the defect's structures in HSE06, on the same lattice but without dispersion forces. The perfect cell's atoms hardly moved. The valence-band top is the perfect cell's highest level, moved by HSE06's step from its k-point to the true top, and the gap of 0.8 eV is HSE06's by our DFT code.", "At each structure's end our DFT code searched for a lower electronic state, with the net spin free. The atoms were held in that search, so it can miss a state that is lower only once they have moved. For the states that count it found none more than 0.03 eV lower.", "With r²SCAN+rVV10, VASP also relaxed the states that are stable or nearly so in a larger supercell, of 128 atoms whose images lie 16.8 Å apart, and corrected them likewise. That changed their energies by +0.26 eV at +3, +0.35 eV at +2, +0.51 eV at +1, +0.49 eV at 0, +0.11 eV at −1, +0.01 eV at −2 and −0.12 eV at −3. In that cell they and the perfect crystal were last relaxed with four k-points in place of one, which by itself changed their energies by up to 0.15 eV. HSE06 wasn't run in that cell, and its energies at those charges are given the same changes. Any other charge takes the change of the nearest one that was repeated.", "As the Fermi level rises through the gap, the defect's charge goes from +3 to −3. (+3/−3) lies 0.51 eV above the valence-band top and 0.29 eV below the conduction-band bottom. It takes more than one electron at once (negative U), and there the charge +2 lies 0.15 eV higher, +1 lies 0.22 eV higher, 0 lies 0.51 eV higher by a hydrogen-like estimate, −1 lies 0.60 eV higher and −2 lies 0.27 eV higher.", "Counting from the valence-band top, the study from r²SCAN+rVV10's energies, in the same gap, has (+3/−3) at 0.46 eV.", "At a charge of −3, it has 6 Pb at 2.61 Å, where S had 6 Pb at 2.97 Å. At a charge of +3, it has 2 S at 1.79 Å and 1 Pb at 2.36 Å, where S had 6 Pb at 2.97 Å (of which 5 Pb are now 3.83 to 5.80 Å away), and lies 3.1 Å off the site, and one Pb atom has moved 1.2 Å away from the defect's site.", "The defect's own relaxation in HSE06 gained 0.06 eV at +3, 0.03 eV at +2, 0.04 eV at +1, 0.04 eV at 0, 0.01 eV at −1, 0.01 eV at −2 and 0.01 eV at −3.", "The following capture's numbers are only for information, and aren't settled, since one of its two states isn't counted as stable. At a charge of −2 the defect can capture an electron from the conduction-band bottom, which frees 0.57 eV. The atoms then move, by 2.8 amu^½ Å in mass-weighted distance, and give 0.20 eV to phonons, so the emission peaks at 0.36 eV. Of that relaxation, 0.09 eV is the correction for the cell's size, mostly for the ions' polarisation beyond it. The motion and its forces are only those within the cell. By the forces that set off that motion, the phonons' mean energy is 17 meV, and so the Huang–Rhys factor is 12. That makes the band 0.14 eV wide at half its height in the cold, and 0.25 eV at 300 K. The two states' parabolas cross 0.16 eV up, which is the classical barrier to capture without light. Any error in HSE06's gap passes into these energies. This capture is at the level (−2/−3), 0.24 eV above the valence-band top and 0.57 eV below the conduction-band bottom. That isn't among the levels above, since the state at a charge of −2 misses being stable by 0.27 eV where it comes nearest. In that state, with one unpaired electron, it has 6 Pb at 2.63 to 2.66 Å, where S had 6 Pb at 2.97 Å.", "That near the conduction-band bottom, and at so high a charge, (+3/−3) may not lie in the gap at all, given the error of the correction for the cell's size. The search stops at a charge of +3, though the defect may have more electrons to lose. So a level may be missing where the Fermi level is low."], "on DD-RSH-CAM": ["Our DFT code then relaxed the perfect cell and eight of the defect's structures in DD-RSH-CAM, on the same lattice but without dispersion forces. The perfect cell's atoms hardly moved. The valence-band top is the perfect cell's highest level, moved by DD-RSH-CAM's step from its k-point to the true top, and the gap of 0.6 eV is DD-RSH-CAM's by our DFT code. DD-RSH-CAM's share of exact exchange falls from 100% at short range to 7% at long range, which is the inverse of the crystal's electronic permittivity, and is half way between at 0.4 Å.", "At each structure's end our DFT code searched for a lower electronic state, with the net spin free. The atoms were held in that search, so it can miss a state that is lower only once they have moved. For the states that count it found none more than 0.03 eV lower.", "With r²SCAN+rVV10, VASP also relaxed the states that are stable or nearly so in a larger supercell, of 128 atoms whose images lie 16.8 Å apart, and corrected them likewise. That changed their energies by +0.26 eV at +3, +0.35 eV at +2, +0.51 eV at +1, +0.49 eV at 0, +0.11 eV at −1, +0.01 eV at −2 and −0.12 eV at −3. In that cell they and the perfect crystal were last relaxed with four k-points in place of one, which by itself changed their energies by up to 0.15 eV. DD-RSH-CAM wasn't run in that cell, and its energies at those charges are given the same changes. Any other charge takes the change of the nearest one that was repeated.", "As the Fermi level rises through the gap, the defect's charge goes from +3 to −3. (+3/−3) lies 0.40 eV above the valence-band top and 0.19 eV below the conduction-band bottom. It takes more than one electron at once (negative U), and there the charge +2 lies 0.13 eV higher, +1 lies 0.16 eV higher, 0 lies 0.35 eV higher by a hydrogen-like estimate, −1 lies 0.52 eV higher and −2 lies 0.23 eV higher.", "Counting from the valence-band top, the study from r²SCAN+rVV10's energies, in HSE06's gap of 0.8 eV, has (+3/−3) at 0.46 eV. That puts (+3/−3) 0.34 eV below HSE06's conduction-band bottom.", "At a charge of −3, it has 6 Pb at 2.63 Å, where S had 6 Pb at 2.97 Å. At a charge of +3, it has 2 S at 1.78 Å and 1 Pb at 2.37 Å, where S had 6 Pb at 2.97 Å (of which 5 Pb are now 3.73 to 5.73 Å away), and lies 3.0 Å off the site, and one Pb atom has moved 1.1 Å away from the defect's site.", "The defect's own relaxation in DD-RSH-CAM gained 0.02 eV at +3, 0.02 eV at +2, 0.03 eV at +1, 0.03 eV at 0, 0.01 eV at −1, 0.01 eV at −2 and 0.00 eV at −3.", "The following capture's numbers are only for information, and aren't settled, since one of its two states isn't counted as stable. At a charge of −2 the defect can capture an electron from the conduction-band bottom, which frees 0.42 eV. The atoms then move, by 2.6 amu^½ Å in mass-weighted distance, and give 0.19 eV to phonons, so the emission peaks at 0.23 eV. Of that relaxation, 0.08 eV is the correction for the cell's size, mostly for the ions' polarisation beyond it. The motion and its forces are only those within the cell. By the forces that set off that motion, the phonons' mean energy is 16 meV, and so the Huang–Rhys factor is 12. That makes the band 0.13 eV wide at half its height in the cold, and 0.24 eV at 300 K. The two states' parabolas cross 0.07 eV up, which is the classical barrier to capture without light. Any error in DD-RSH-CAM's gap passes into these energies. This capture is at the level (−2/−3), 0.16 eV above the valence-band top and 0.42 eV below the conduction-band bottom. That isn't among the levels above, since the state at a charge of −2 misses being stable by 0.23 eV where it comes nearest. In that state, with one unpaired electron, it has 6 Pb at 2.64 to 2.68 Å, where S had 6 Pb at 2.97 Å.", "That near the conduction-band bottom, and at so high a charge, (+3/−3) may not lie in the gap at all, given the error of the correction for the cell's size. The search stops at a charge of +3, though the defect may have more electrons to lose. So a level may be missing where the Fermi level is low."]}, "run_times": ["HSE06 single point, with a search for lower states, in our DFT code, 2 runs (54 atoms): 140 to 236 s each on 8 vCPUs (AMD EPYC, Intel Xeon).", "HSE06 relaxation, with a search for lower states, in our DFT code, 9 runs (54 atoms): 85 to 931 s each on 8 vCPUs (AMD EPYC, Intel Xeon).", "HSE06 band edges of the host in our DFT code (2 atoms): 5 s on 16 vCPUs (AMD EPYC).", "DD-RSH-CAM single point, with a search for lower states, in our DFT code, 2 runs (54 atoms): 103 to 211 s each on 8 vCPUs (AMD EPYC).", "DD-RSH-CAM relaxation, with a search for lower states, in our DFT code, 9 runs (54 atoms): 161 to 2,377 s each on 8 vCPUs (AMD EPYC, Intel Xeon).", "DD-RSH-CAM band edges of the host in our DFT code (2 atoms): 6 s on 16 vCPUs (AMD EPYC).", "HSE06 single point of a reference in our DFT code, 2 runs (12 to 32 atoms): 18 to 44 s each on 8 vCPUs (AMD EPYC).", "r²SCAN+rVV10 single point, with a search for lower states, in our DFT code, 3 runs (54 atoms): 29 to 90 s each on 8 vCPUs (AMD EPYC, Intel Xeon).", "r²SCAN+rVV10 single point of a reference in our DFT code, 2 runs (12 to 32 atoms): 3 to 5 s each on 8 vCPUs (AMD EPYC)."]}